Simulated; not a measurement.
{"formula": "Tl2NiBr5", "space_group": "I4mm", "property": "band gap", "method": {"name": "HSE06, without phonons or spin–orbit coupling, but for the values that name the coupling", "program": "dft", "known_error": "In our tests on 44 magnetic insulators of 3d metals, HSE06 missed the measured gap, mostly an edge of absorption, by 0.7 eV on average, and was usually too wide."}, "notes": ["HSE06 can hold up moments and open a false gap in a compound that is really a metal, as many with one d electron or a mixed valence are.", "That is with the moments along c, and is only an estimate, since a magnet's band edges may be other states in the two methods.", "Coordinates of k are in the reciprocal axes of the conventional cell.", "The remaining notes are on the crystal's structure and ground state.", "r²SCAN+U+rVV10 can choose the wrong magnetic order, or give one to a crystal that really has none."], "structure": {"cell": {"a": 7.542, "c": 8.721}, "sites": [["Tl", "4b", 0, 0.5, 0], ["Ni", "2a", 0, 0, 0.2177], ["Br", "2a", 0, 0, 0.9392], ["Br", "8c", 0.2235, 0.2235, 0.2568]], "relaxed_in": "r²SCAN+U+rVV10 (U = 2.4 eV on Ni)", "starting_structure": "a calculated one from the Alexandria database"}, "values": {"band_gap_eV": 0.49, "gap_type": "direct", "valence_top_at": "zone-boundary point k = (0.5, 0.5, 0)", "conduction_bottom_at": "zone-boundary point k = (0.5, 0.5, 0)", "least_direct_gap_eV": 0.49, "band_gap_with_spin_orbit_eV": 0.45, "sizes_of_the_largest_moments_within_atomic_spheres_μB": {"Ni": 1.26}}, "ground_state": {"method": "r²SCAN+U+rVV10", "program": "dft", "energy_above_hull_meV_per_atom": 136, "band_gap_eV": 0.16, "band_gap_with_spin_orbit_eV": 0.12, "magnetic_order": "ferromagnetic"}, "notes_on_the_results": {"notes": ["Both edges belong to the majority spin.", "The gap with spin–orbit coupling is HSE06's, less the 0.04 eV that the coupling takes from the gap in r²SCAN+U+rVV10 on this structure.", "The coupling changes the ground state's gap by at most a third, and on average narrows its direct gaps by under a third of the least one, so the bands are taken not to be inverted by it."]}, "run_times": {"this_property": ["HSE06 single point with band energies, 3 runs (8 atoms, 3×3×3 k-mesh, spin-polarised): from 19 s to 60 s (both of those: bands at 6 k-points) on 16 vCPUs, summing to 1.8 min.", "PBEsol+U single point, 2 runs (8 atoms, 16 k-points, spin-polarised): 9 s each on 4 vCPUs (Intel Xeon).", "PBEsol+U search for the lowest filling of the orbitals (8 atoms, 16 k-points, spin-polarised, light settings): 9 s on 4 vCPUs (Intel Xeon).", "Together these used 30 vCPU-minutes."]}}